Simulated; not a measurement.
{"formula": "Hf", "space_group": "P6_3/mmc", "property": "relaxed structure and ground state", "method": {"name": "PBEsol", "program": "dft", "in_general": "The crystal is relaxed with density functional theory in a plane-wave PAW code, using PBEsol, a GGA functional, with spin. DFT starts from a learned potential's guess (PET-MAD or PET-OMat) where that lies near the starting structure, and from the starting structure too where the guess goes far. A few collinear magnetic orders are tried wherever a moment survives, and the relaxation keeps the starting symmetry unless such an order lowers it. All this is at 0 K, for perfectly ordered crystals, without zero-point energy, spin–orbit coupling, a Hubbard U or long-range dispersion forces."}, "structure": {"cell": {"a": 3.159, "c": 4.998}, "sites": [["Hf", "2c", "1/3", "2/3", 0.25]], "relaxed_in": "PBEsol", "starting_structure": "a measured one from the Crystallography Open Database", "before_relaxation": {"space_group": "P6_3/mmc", "cell": {"a": 3.196, "c": 5.051}, "sites": [["Hf", "2c", "1/3", "2/3", 0.25]]}}, "values": {"volume_Å3_per_atom": 21.6, "density_g_per_cm3": 13.72, "formation_energy_eV_per_atom": 0.0, "band_gap_eV": 0.0, "magnetic_order": "none"}, "measured": ["Measured at an unlisted temperature: a = 3.196 Å and c = 5.051 Å (Russell, Journal of Applied Physics 24, 232, 1953; COD 1539076). The relaxed volume is 3.3% smaller."], "notes_on_the_results": {"notes": ["Relaxed Hf: space group P6_3/mmc, 2 atoms in the primitive cell, 21.60 Å³ per atom, 13.72 g/cm³", "Neighbours: Hf has 12 Hf (6 at 3.09 and 6 at 3.16 Å) [anticuboctahedron].", "Formation energy: 0.000 eV per atom, from hcp Hf (space group P6_3/mmc).", "Magnetism: no moments. No lower state came from starting with parallel spins.", "Band gap (PBEsol): none, so it is a metal. The density of states at the Fermi level, averaged over about 0.1 eV, is 0.72 per eV per atom."]}, "run_times": {"this_calculation": ["PBEsol single point, 3 runs (2 atoms): from 2 s (245 k-points, spin-polarised) to 5 s (1,521 k-points, spin-polarised, light settings) on 4 vCPUs, summing to 10 s.", "PBEsol relaxation, 2 runs (2 atoms): 14 s (2,560 k-points, 6 steps) and 18 s (5,733 k-points, 5 steps) on 4 vCPUs (AMD EPYC).", "PBEsol single point with band energies (2 atoms, 1,176 k-points, bands at 356 k-points): 4 s on 4 vCPUs (AMD EPYC).", "Together these used 3.1 vCPU-minutes."]}}